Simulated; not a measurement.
{"formula": "Fr3Mn2O8", "space_group": "R-3m", "property": "plasma frequency and Fermi velocity", "method": {"name": "r²SCAN+U (U = 1.7 eV on Mn)", "program": "The DFT code and BoltzTraP2 26.3.1", "known_error": "In our tests on 28 metals, its plasma frequencies missed the measured ones by 13% in the median and were mostly too high, most of all in the magnets Fe and FeSn, at 1.7 and 2.6 times the measured."}, "notes": ["BoltzTraP2 interpolated the bands from 573 irreducible k-points. The sums over the Fermi surface are at 300 K, without spin–orbit coupling, averaged over magnetic domains. The plasma frequency is Drude's, unscreened. All electrons are taken to have one mean free path λ, which isn't calculated. Correlations that make electrons heavier are left out.", "These figures depend on the U, and this method can leave a real Mott insulator metallic.", "These are the figures of the magnetic order that is given, and can change much with that order.", "The remaining notes are on the crystal's structure and ground state.", "Nearly all the compounds of Fr from which the hull is built are copies of like elements' compounds, so a missing competing phase is likelier than usual.", "r²SCAN+U can choose the wrong magnetic order, or give one to a crystal that really has none."], "caution": "Some of these results are doubtful; see the notes after them.", "structure": {"cell": {"a": 6.298, "c": 23.663}, "sites": [["Fr", "3a", 0, 0, 0], ["Fr", "6c", 0, 0, 0.2068], ["Mn", "6c", 0, 0, 0.4095], ["O", "6c", 0, 0, 0.3414], ["O", "18h", 0.1401, 0.8599, 0.5676]], "relaxed_in": "r²SCAN+U (U = 1.7 eV on Mn)", "starting_structure": "a guess, made by putting other elements into another crystal's structure, with its cell estimated from like compounds, by learned potentials and a fit to DFT's volumes"}, "values": {"plasma_frequency_eV": 0.51, "rms_fermi_velocity_1e5_m_per_s": 0.61, "resistivity_times_mean_free_path_1e-16_ohm_m2": 127, "lowest_plasma_frequency_eV": 0.49, "highest_plasma_frequency_eV": 0.55, "resistivity_times_mean_free_path_along_best_axis_1e-16_ohm_m2": 103, "resistivity_times_mean_free_path_along_worst_axis_1e-16_ohm_m2": 143, "spin_polarisation_of_current_percent": 100}, "ground_state": {"method": "r²SCAN+U", "program": "dft", "energy_above_hull_meV_per_atom": 27, "magnetic_order": "ferromagnetic", "kind_of_order_is_decided_in_this_method": false}, "notes_on_the_results": {"notes": ["The plasma frequency is 0.49 eV in the ab plane and 0.55 along c, with a root mean square of 0.51.", "The resistivity times λ is 143 × 10⁻¹⁶ Ω m² in the ab plane and 103 along c, with a harmonic mean of 127.", "The mean plasma frequency is 0.51 eV for the majority spin and 0.00 eV for the minority spin, which add in squares. In these sums the two spins have 0.55 and 0.00 states per eV and atom. With one relaxation time, the current's spin polarisation is 100%, in favour of the majority spin.", "A plasma frequency under 0.2 eV may be mostly the k-mesh's noise.", "The remaining notes are on the crystal's structure and ground state.", "The magnetic order is undecided, since the lowest states are too close to rank with confidence.", "In its magnetic order, a distortion strains the crystal by up to 0.5% and shifts atoms by up to 0.03 Å, which is averaged out in the structure that is given.", "The crystal comes out as a metal with its U, which suits insulators: a U favours moments, and an order of charges or orbitals that would open a gap can be missed."]}, "run_times": {"this_property": ["r²SCAN+U single point with band energies, 5 runs (13 atoms, 8×8×8 k-mesh, spin-polarised): from 2.1 min (bands at 86 k-points) to 4.2 min (bands at 573 k-points) on 16 vCPUs (Intel Xeon), summing to 15 min.", "BoltzTraP2, band interpolation and Boltzmann transport, 3 runs (13 atoms, 4 bands): from 3 s (86 irreducible k-points) to 4 s (573 irreducible k-points) on 4 vCPUs (Intel Xeon), summing to 10 s.", "Together these used 4.0 vCPU-hours."]}}